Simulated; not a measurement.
{"material": "Na(110) on W₂C(101) (ζ-Fe₂N structure)", "family": "metal films on conducting carbides and nitrides", "design": {"metal": "Na(110)", "substrate": "W2C(101)"}, "interface": "Na(110) on W₂C(101) (ζ-Fe₂N structure)", "metal_structure": "bcc", "model": "A clean film on a clean face, at 0 K. It is strained to a common cell with at least six of its atoms to a layer, and never to a smaller one or a multiple of that, even where the two lattices match, so it usually meets the face at many different sites. The work of adhesion is the work to part them, or twice the metal's surface energy if that is less. The contact angle follows from it by the Young–Dupré equation.", "method": "r²SCAN+rVV10 with PAW at 450 eV, in the DFT code. The learned potential PET-MAD searched for the face's reconstruction and the film's placing, and DFT relaxed the lowest that it found, with the ceramic's lower half held and the film's outer layers rigid. There is no dipole correction. Each material's crystal and surface energy, and an insulator's band edges, were calculated once beforehand, and aren't among this design's timed runs.", "check_against_measurements": {"summary": "The work of adhesion was compared with published wetting, mostly read at second hand (Samsonov 1980, Xiao 1996, Nicholas 1998, Frage 2002, and others). Nearly all is of liquid drops, whose works were divided by 0.78, the median ratio of the liquids' measured tensions to the calculated surface energies. Only six pairs on these crystals were scored, too few for a verdict. Changes between Ag, Cu, Co and Ni on TiN were 0.89 J/m² off, against 1.68 for predicting none. The one change of substrate was 2.7 J/m² off, against a single doubtful angle for Co on ZrN, so the least change is supported only for a change of metal. On TiN and TiC, Ag, Cu, Co and Sn came out 0.5 to 1.2 J/m² too high. Pairs that reacted in the laboratory or were disputed were left out, though some are allowed here, such as Co on TiC. The angle was not scored, and the height is unchecked. Those six are all on the rock salt structure. Two that were found later, Cu on Mo₂C and Ag on Ti₂SnC, were missed by 0.1 and 0.2 J/m². The second was calculated to wet fully, so its value is just twice silver's surface energy. The other structures are unchecked, as are films of Sb, Bi and compounds.", "properties": {"work of adhesion": {"bar": "missed, with an error in a change of 1.30 J/m² where at most 0.45 was allowed, on 4 independent changes where 8 were needed", "least_change_taken_as_resolved": "1.5 J/m²"}}}, "caution": "Some of these results are doubtful; see the notes after them.", "work_of_adhesion_J_per_m2": 0.53, "work_to_part_J_per_m2": 1.61, "work_to_part_before_sides_relax_J_per_m2": 1.8, "work_to_part_by_PET_MAD_J_per_m2": 1.31, "given_back_as_sides_relax_J_per_m2": {"film": 0.16, "ceramic": 0.03}, "contact_angle_degrees": 0, "metal_surface_energy_J_per_m2": 0.26, "ceramic_surface_energy_mean_of_both_faces_J_per_m2": 3.32, "first_layer_above_highest_ceramic_atom_angstrom": 1.93, "first_layer_to_nearest_ceramic_atom": {"Na–W": {"least_angstrom": 3.11, "mean_angstrom": 3.22, "film_atoms": 7, "film_atoms_near_the_least": 7, "near_means_within_angstrom": 0.35}, "Na–C": {"least_angstrom": 2.42, "mean_angstrom": 2.64, "film_atoms": 7, "film_atoms_near_the_least": 6, "near_means_within_angstrom": 0.35}}, "in_the_top_angstrom_of_a_cell_of_the_bare_face": "2 C and 4 W", "area_angstrom2": 85.1, "film_principal_strains": [0.0407, -0.0681], "angle_as_laid_between_film_shortest_in_plane_bond_and_face_shortest_repeat_degrees": 16.1, "k_mesh": [4, 2, 1], "crystals": ["W₂C is indexed in Pbcn, with a = 4.710 Å, b = 6.064 Å, c = 5.195 Å, as DFT relaxed it. It started from the Materials Project's entry mp-2034, which PET-MAD relaxed first."], "structure_relaxed_by_PET_MAD": {"cell_angstrom": [[-7.013, 0.0, 0.0], [0.0, -12.129, 0.0], [0.0, 0.0, 31.459]], "elements": ["W", "W", "W", "W", "C", "C", "C", "C", "W", "W", "W", "W", "W", "W", "W", "W", "C", "C", "C", "C", "W", "W", "W", "W", "W", "W", "W", "W", "C", "C", "C", "C", "W", "W", "W", "W", "W", "W", "W", "W", "C", "C", "C", "C", "W", "W", "W", "W", "W", "W", "W", "W", "C", "C", "C", "C", "W", "W", "W", "W", "W", "W", "W", "W", "C", "C", "C", "C", "W", "W", "W", "W", "Na", "Na", "Na", "Na", "Na", "Na", "Na", "Na", "Na", "Na", "Na", "Na", "Na", "Na", "Na", "Na", "Na", "Na", "Na", "Na", "Na", "Na", "Na", "Na", "Na", "Na", "Na", "Na"], "positions_angstrom": [[-6.372, -3.797, 5.741], [-6.372, -9.861, 5.741], [-6.339, -0.765, 5.764], [-6.339, -6.83, 5.764], [-1.356, -0.767, 5.712], [-1.356, -6.831, 5.712], [-4.879, -2.286, 5.5], [-4.879, -8.351, 5.5], [-3.344, -0.906, 6.175], [-3.344, -6.97, 6.175], [-3.362, -3.673, 6.168], [-3.362, -9.738, 6.168], [-1.201, -2.298, 7.194], [-1.201, -8.362, 7.194], [-1.197, -5.322, 7.227], [-1.197, -11.386, 7.227], [-3.292, -5.315, 7.456], [-3.292, -11.38, 7.456], [-1.377, -3.821, 5.686], [-1.377, -9.886, 5.686], [-5.376, -5.303, 7.699], [-5.376, -11.367, 7.699], [-5.358, -2.315, 7.8], [-5.358, -8.379, 7.8], [-3.115, -3.803, 8.934], [-3.115, -9.867, 8.934], [-3.112, -0.756, 8.939], [-3.112, -6.82, 8.939], [-1.658, -2.296, 9.224], [-1.658, -8.361, 9.224], [-5.175, -0.734, 9.216], [-5.175, -6.798, 9.216], [-0.227, -0.745, 9.477], [-0.227, -6.809, 9.477], [-0.185, -3.777, 9.523], [-0.185, -9.842, 9.523], [-5.063, -2.3, 10.673], [-5.058, -8.362, 10.676], [-4.992, -5.337, 10.729], [-4.986, -11.396, 10.722], [-0.086, -5.321, 10.947], [-0.081, -11.381, 10.936], [-3.607, -3.778, 11.037], [-3.602, -9.833, 11.038], [-2.179, -5.312, 11.26], [-2.179, -11.371, 11.245], [-2.135, -2.292, 11.267], [-2.13, -8.348, 11.279], [-6.995, -3.795, 12.41], [-6.995, -9.858, 12.394], [-6.938, -0.722, 12.434], [-6.933, -6.779, 12.469], [-2.013, -0.759, 12.716], [-2.009, -6.818, 12.752], [-5.529, -2.295, 12.744], [-5.527, -8.359, 12.739], [-4.092, -0.741, 12.968], [-4.091, -6.807, 12.985], [-4.04, -3.751, 13.123], [-4.021, -9.809, 13.128], [-1.788, -2.419, 14.018], [-1.762, -8.485, 14.043], [-1.942, -5.228, 14.123], [-1.916, -11.318, 14.093], [-0.442, -3.888, 14.74], [-0.439, -9.993, 14.727], [-3.954, -5.337, 14.55], [-3.915, -11.411, 14.54], [-5.992, -5.396, 14.547], [-5.944, -11.474, 14.537], [-6.218, -2.174, 14.635], [-6.179, -8.351, 14.649], [-4.119, -3.875, 16.549], [-0.808, -3.176, 17.158], [-3.641, -0.868, 16.374], [-3.773, -6.937, 16.363], [-0.532, -6.768, 17.016], [-3.865, -9.879, 16.474], [-7.472, -10.717, 17.133], [-6.234, -4.261, 20.096], [-3.39, -2.312, 20.019], [-0.356, -0.694, 20.063], [-5.278, -7.708, 19.853], [-2.426, -5.653, 20.006], [-4.349, -11.091, 19.997], [-1.479, -9.108, 20.101], [-4.334, -4.891, 22.983], [-1.328, -3.158, 22.983], [-5.336, -1.425, 22.983], [-3.332, -8.356, 22.983], [-0.326, -6.623, 22.983], [-2.33, -11.821, 22.983], [-6.337, -10.089, 22.983], [-6.337, -4.024, 25.96], [-3.332, -2.292, 25.96], [-0.326, -0.559, 25.96], [-5.336, -7.49, 25.96], [-2.33, -5.757, 25.96], [-4.334, -10.955, 25.96], [-1.328, -9.222, 25.96]]}, "structure_relaxed_by_DFT": {"cell_angstrom": [[-7.013, 0.0, 0.0], [0.0, -12.129, 0.0], [0.0, 0.0, 31.459]], "elements": ["W", "W", "W", "W", "C", "C", "C", "C", "W", "W", "W", "W", "W", "W", "W", "W", "C", "C", "C", "C", "W", "W", "W", "W", "W", "W", "W", "W", "C", "C", "C", "C", "W", "W", "W", "W", "W", "W", "W", "W", "C", "C", "C", "C", "W", "W", "W", "W", "W", "W", "W", "W", "C", "C", "C", "C", "W", "W", "W", "W", "W", "W", "W", "W", "C", "C", "C", "C", "W", "W", "W", "W", "Na", "Na", "Na", "Na", "Na", "Na", "Na", "Na", "Na", "Na", "Na", "Na", "Na", "Na", "Na", "Na", "Na", "Na", "Na", "Na", "Na", "Na", "Na", "Na", "Na", "Na", "Na", "Na"], "positions_angstrom": [[-6.372, -3.797, 5.741], [-6.372, -9.861, 5.741], [-6.339, -0.765, 5.764], [-6.339, -6.83, 5.764], [-1.356, -0.767, 5.712], [-1.356, -6.831, 5.712], [-4.879, -2.286, 5.5], [-4.879, -8.351, 5.5], [-3.344, -0.906, 6.175], [-3.344, -6.97, 6.175], [-3.362, -3.673, 6.168], [-3.362, -9.738, 6.168], [-1.201, -2.298, 7.194], [-1.201, -8.362, 7.194], [-1.197, -5.322, 7.227], [-1.197, -11.386, 7.227], [-3.292, -5.315, 7.456], [-3.292, -11.38, 7.456], [-1.377, -3.821, 5.686], [-1.377, -9.886, 5.686], [-5.376, -5.303, 7.699], [-5.376, -11.367, 7.699], [-5.358, -2.315, 7.8], [-5.358, -8.379, 7.8], [-3.115, -3.803, 8.934], [-3.115, -9.867, 8.934], [-3.112, -0.756, 8.939], [-3.112, -6.82, 8.939], [-1.658, -2.296, 9.224], [-1.658, -8.361, 9.224], [-5.175, -0.734, 9.216], [-5.175, -6.798, 9.216], [-0.227, -0.745, 9.477], [-0.227, -6.809, 9.477], [-0.185, -3.777, 9.523], [-0.185, -9.842, 9.523], [-5.04, -2.301, 10.658], [-5.039, -8.361, 10.667], [-4.991, -5.337, 10.728], [-4.988, -11.396, 10.72], [-0.076, -5.32, 10.948], [-0.076, -11.378, 10.937], [-3.594, -3.789, 11.043], [-3.593, -9.846, 11.046], [-2.156, -5.316, 11.246], [-2.157, -11.372, 11.238], [-2.16, -2.275, 11.268], [-2.159, -8.332, 11.276], [-7.002, -3.771, 12.394], [-7.001, -9.837, 12.385], [-6.952, -0.703, 12.448], [-6.946, -6.756, 12.486], [-2.007, -0.732, 12.724], [-2.005, -6.79, 12.754], [-5.537, -2.261, 12.685], [-5.535, -8.323, 12.693], [-4.081, -0.708, 12.936], [-4.083, -6.769, 12.954], [-4.043, -3.706, 13.112], [-4.027, -9.769, 13.118], [-1.799, -2.443, 13.968], [-1.778, -8.508, 13.985], [-1.934, -5.207, 14.135], [-1.915, -11.294, 14.107], [-0.446, -3.87, 14.797], [-0.443, -9.973, 14.791], [-3.927, -5.353, 14.555], [-3.891, -11.432, 14.551], [-5.962, -5.311, 14.481], [-5.921, -11.404, 14.456], [-6.19, -2.247, 14.582], [-6.16, -8.411, 14.601], [-4.036, -3.918, 16.571], [-0.741, -2.996, 17.19], [-3.742, -0.901, 16.384], [-3.82, -6.961, 16.366], [-0.536, -6.714, 16.946], [-3.818, -9.911, 16.5], [-7.418, -10.982, 17.151], [-6.222, -4.307, 20.032], [-3.397, -2.302, 19.951], [-0.346, -0.711, 20.117], [-5.286, -7.755, 19.719], [-2.432, -5.666, 19.952], [-4.328, -11.109, 19.951], [-1.48, -9.141, 20.005], [-4.336, -4.907, 22.938], [-1.33, -3.174, 22.938], [-5.338, -1.441, 22.938], [-3.334, -8.372, 22.938], [-0.329, -6.639, 22.938], [-2.332, -11.837, 22.938], [-6.339, -10.105, 22.938], [-6.339, -4.04, 25.915], [-3.334, -2.308, 25.915], [-0.329, -0.575, 25.915], [-5.338, -7.506, 25.915], [-2.332, -5.773, 25.915], [-4.336, -10.971, 25.915], [-1.33, -9.238, 25.915]]}, "work_of_adhesion_is_capped": "The calculated work to part is larger than the metal's own work of cohesion, so the work of adhesion is the latter. The work to part is the interface's, and a margin of under about 0.1 J/m² doesn't settle which would break first.", "notes_on_the_results": {"warnings": ["The first layer's atoms have moved sideways against one another by 1.3 Å in rms, so that layer has turned or rearranged under the rest of the film, and the results are for that structure. In PET-MAD this placing takes 1.31 J/m² to part, against a median of 1.29 for all 16.", "Relaxed from where they part, the two sides would give 1.67 J/m². The work to part is less, since a side lies lower when it's relaxed as it was first made."]}, "run_times": ["search of a film's placings with PET-MAD (100 atoms): 110 s on 16 vCPUs (AMD EPYC).", "r²SCAN+rVV10 relaxation of a slab, 5 runs (28 to 100 atoms): 45 to 379 s each on 16 vCPUs (AMD EPYC, Intel Xeon)."]}